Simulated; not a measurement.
{"formula": "W3MoSe6S2", "space_group": "P3m1", "property": "Raman spectrum", "method": {"name": "harmonic modes at Γ, from force constants by displacements in r²SCAN+rVV10, and Born charges and Raman tensors by perturbation theory in r²SCAN, with Placzek's formula for a powder's areas at 532 nm and 300 K, off resonance", "program": "The DFT code, with our own scripts for the modes, their symmetries and their areas", "known_error": "In our tests on 40 insulators, half of 110 measured Raman lines were met within 1.4%, and nine in ten within 7%; the line of largest area was the one that is measured strongest in 8 of 10 crystals (whose spectra we took from memory), and no efficiency was set against a measured one."}, "notes": ["Strongest means of largest area. Widths aren't calculated, and a narrow line may stand taller.", "Only a few kinds of bond are examined in naming a mode's motion, so it may also stretch others.", "Polar modes are given at their transverse frequencies, with only the Raman area that is scattered within about 15 cm⁻¹ of those. Their longitudinal and oblique waves scatter at other frequencies, and are left out of the lines, the total and the shares.", "Stability away from Γ wasn't calculated.", "The values leave out spin–orbit coupling."], "caution": "Some of these results are doubtful; see the notes after them.", "values": {"lines_allowed_by_symmetry": 22, "strongest_line_cm-1": 255, "strongest_line_percent_of_area": 40, "strongest_line_efficiency_1e-9_per_cm_per_sr": 1900, "total_efficiency_1e-9_per_cm_per_sr": 4800, "lines": [{"frequency_cm-1": 16, "symmetry": "E", "area_percent_of_strongest": null, "kinetic_energy_and_motion": "Se 45%, W 43%"}, {"frequency_cm-1": 17, "symmetry": "E", "area_percent_of_strongest": null, "kinetic_energy_and_motion": "W 50%, Se 33%"}, {"frequency_cm-1": 24, "symmetry": "E", "area_percent_of_strongest": null, "kinetic_energy_and_motion": "W 42%, Se 36%"}, {"frequency_cm-1": 28, "symmetry": "A1", "area_percent_of_strongest": null, "kinetic_energy_and_motion": "W 48%, Se 42%"}, {"frequency_cm-1": 29, "symmetry": "A1", "area_percent_of_strongest": null, "kinetic_energy_and_motion": "W 45%, Se 37%"}, {"frequency_cm-1": 41, "symmetry": "A1", "area_percent_of_strongest": null, "kinetic_energy_and_motion": "W 43%, Se 34%"}, {"frequency_cm-1": 170, "symmetry": "E", "area_percent_of_strongest": "<1", "kinetic_energy_and_motion": "Se 100%"}, {"frequency_cm-1": 176, "symmetry": "E", "area_percent_of_strongest": "<1", "kinetic_energy_and_motion": "Se 100%"}, {"frequency_cm-1": 177, "symmetry": "E", "area_percent_of_strongest": "<1", "kinetic_energy_and_motion": "Se 100%"}, {"frequency_cm-1": 246, "symmetry": "A1", "area_percent_of_strongest": 41, "kinetic_energy_and_motion": "Se 100%; stretches Mo–Se"}, {"frequency_cm-1": 250, "symmetry": "E", "area_percent_of_strongest": 13, "kinetic_energy_and_motion": "Se 54%, W 46%"}, {"frequency_cm-1": 250, "symmetry": "E", "area_percent_of_strongest": 9, "kinetic_energy_and_motion": "Se 54%, W 46%"}, {"frequency_cm-1": 253, "symmetry": "A1", "area_percent_of_strongest": "<1", "kinetic_energy_and_motion": "Se 100%"}, {"frequency_cm-1": 255, "symmetry": "A1", "area_percent_of_strongest": 100, "kinetic_energy_and_motion": "Se 100%"}, {"frequency_cm-1": 286, "symmetry": "E", "area_percent_of_strongest": "<1", "kinetic_energy_and_motion": "S 100%; stretches W–S"}, {"frequency_cm-1": 290, "symmetry": "E", "area_percent_of_strongest": 10, "kinetic_energy_and_motion": "Mo 62%, Se 38%; stretches Mo–Se"}, {"frequency_cm-1": 312, "symmetry": "A1", "area_percent_of_strongest": "<1", "kinetic_energy_and_motion": "Se 54%, W 46%"}, {"frequency_cm-1": 313, "symmetry": "A1", "area_percent_of_strongest": "<1", "kinetic_energy_and_motion": "Se 55%, W 45%"}, {"frequency_cm-1": 340, "symmetry": "E", "area_percent_of_strongest": 51, "kinetic_energy_and_motion": "S 74%, W 26%; stretches W–S"}, {"frequency_cm-1": 358, "symmetry": "A1", "area_percent_of_strongest": "<1", "kinetic_energy_and_motion": "Mo 62%, Se 38%; stretches Mo–Se"}, {"frequency_cm-1": 418, "symmetry": "A1", "area_percent_of_strongest": 26, "kinetic_energy_and_motion": "S 100%; stretches W–S"}, {"frequency_cm-1": 423, "symmetry": "A1", "area_percent_of_strongest": "<1", "kinetic_energy_and_motion": "S 75%, W 25%; stretches W–S"}], "optical_modes_by_where_symmetry_allows_them": {"Raman and infrared": "11A1 + 11E"}, "mean_electronic_permittivity": 11.8}, "structure": {"cell": {"a": 3.266, "c": 25.963}, "sites": [["W", "1a", 0, 0, 0], ["W", "1a", 0, 0, 0.5003], ["W", "1b", "1/3", "2/3", 0.2459], ["Mo", "1b", "1/3", "2/3", 0.7543], ["Se", "1a", 0, 0, 0.1813], ["Se", "1a", 0, 0, 0.3105], ["Se", "1a", 0, 0, 0.69], ["Se", "1a", 0, 0, 0.8187], ["Se", "1b", "1/3", "2/3", 0.4357], ["Se", "1b", "1/3", "2/3", 0.565], ["S", "1b", "1/3", "2/3", 0.059], ["S", "1b", "1/3", "2/3", 0.941]], "relaxed_in": "r²SCAN+rVV10", "starting_structure": "a calculated one from the Alexandria database"}, "ground_state": {"method": "r²SCAN+rVV10", "program": "dft", "energy_above_hull_meV_per_atom": 12, "magnetic_order": "none"}, "notes_on_the_results": {"notes": ["Its lines under 50 cm⁻¹ aren't counted among the strongest, in the shares or in the efficiencies. They lie close to the laser's own line, and their areas go nearly as the inverse square of an unsure frequency. As calculated, and in percent of the strongest line above 50 cm⁻¹, those areas are under 1 at 16, under 1 at 17, 16 at 24, under 1 at 28, under 1 at 29 and under 1 at 41 cm⁻¹.", "In the vibration at 255 cm⁻¹, with the largest move of an atom taken as 0.1 Å, the first-order changes of length include +0.06 to +0.07 Å for W–Se (2.52 Å long).", "For the three strongest lines above 50 cm⁻¹, the sites with at least 15% of the kinetic energy are: Se1 (26%), Se2 (26%), Se6 (24%) and Se5 (24%) in the A1 line at 255 cm⁻¹; S1 (37%), S2 (37%) and W1 (26%) in the E line at 340 cm⁻¹; Se3 (49%) and Se4 (49%) in the A1 line at 246 cm⁻¹. An element's sites are numbered in the structure's order.", "With a least direct gap of only 0.80 eV in r²SCAN+rVV10, the Raman strengths are rough, and in our test a gap of 1.2 eV gave ZnO the wrong strongest line. They grow fast as a gap narrows, so any error in the gap shows in them, and a laser of 2.33 eV that is near the real gap, or above it, gives other strengths, by resonance.", "The lowest frequency is too near zero to tell whether the crystal would distort, since for such a vibration a real one under 20 cm⁻¹ can't be told from an imaginary one.", "The remaining notes are on the crystal's structure and ground state.", "At its size, the gap in r²SCAN+rVV10 is typically 20 to 40% too narrow, by our tests, and can be under half the real one."]}, "run_times": {"this_property": ["r²SCAN+rVV10 finite-difference Γ-point phonons with their ground state (12 atoms, 225 k-points): 3.8 min on 16 vCPUs (AMD EPYC).", "r²SCAN DFPT permittivity and Born charges with their ground state (12 atoms, 225 k-points, further k-points of its own for the field's response): 70 s on 16 vCPUs (AMD EPYC).", "r²SCAN DFPT Raman tensors and χ⁽²⁾ with their ground state (12 atoms, 49 k-points, 512-point k-mesh for the density and further k-points of its own for the field's response): 11 min on 16 vCPUs (Intel Xeon).", "Together these used 4.1 vCPU-hours."]}}